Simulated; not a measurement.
{"step": "Al(N(CH3)2)2(Cp)* → Al(N(CH3)2)2* + (Cp)*", "abbreviations": {"Cp": "cyclopentadienyl, C5H5"}, "face": "NiAl(110)", "about": "Part of a network of reactions for the thermal atomic layer deposition of NiAl on itself. The slab was cut from the crystal at rev-vdW-DF2's lattice (a = 2.881 Å), and is 6.2 Å thick, with its lowest 50% of atoms held and Al and Ni outermost. In rev-vdW-DF2 it had the lowest surface energy of 8 endings of 5 low-index faces that aren't polar, each in its smallest cell, at chemical potentials midway between those of the film's equilibria with its two neighbouring solids. In rev-vdW-DF2's tests of this slab with Cl, CO and an adatom, a finer k-mesh than the energies' moved an energy of adsorption by up to 0.02 eV (1.2%), a wider cell (where the site was the same) by 0.01 eV (1.1%), and more held layers by 0.04 eV (2.9%), where the percentages are of those energies' mean size.", "method": "Plane-wave PAW DFT in our DFT code. rev-vdW-DF2 made the structures and vibrations, from starts that learned potentials proposed, and r²SCAN+rVV10, optB88-vdW and RPBE are single points on those structures. optB88-vdW is close kin to rev-vdW-DF2, so their agreement shows little, and RPBE has no dispersion, so it binds large fragments too weakly. A star marks what is adsorbed. Each fragment is alone in its cell on a clean face, where a film that grows is crowded and rough. Energies are electronic, with no zero-point energy unless they say so. The slab is Al56Ni56, with its lowest 56 atoms held, in a cell of 1.64 nm² by 25 Å, with a dipole correction. Its k-mesh is 2×2 shifted for structures and 3×3 for energies, which are extrapolated from a Gaussian smearing of 0.2 eV. Each energy had a search for lower electronic states. rev-vdW-DF2's also tested for a magnet, and the other methods have spin only where it found one. Wavenumbers are with the slab held still, so by the reduced mass the stretch of a bond to one of its atoms is too low, by up to about half where that atom is much the lighter. Reactants and products are each at their lowest found, and apart, from runs that aren't among those timed here. Free molecules and solids were relaxed in rev-vdW-DF2 too, in cells and meshes of their own, and each method has one cutoff for them and the slab. Atoms count as bonded within 1.22 times the sum of their covalent radii plus 0.1 Å, and hollows of different stacking aren't told apart.", "search": "The learned potential PET-MAD began 32 scans, and refined the lowest, which it also tried at 24 other places. Another learned potential climbed from 32 copies of the lowest tops. DFT tried 4 of the lowest paths, and a lower one may exist. Moves between sites and conformers are taken to be faster than the step. One calculator jumped between all these structures, which is the likely cause of any warning on its trajectory's energy.", "known_errors": ["Against 15 barriers of small molecules on Ru, Rh, Ir and NiAl, derived from measurements (three are those of functionals that match molecular beams, one of them RPBE), the mean absolute error was 0.41 eV (46% of the mean size) in rev-vdW-DF2, 0.50 (55%) in r²SCAN+rVV10, 0.35 (39%) in optB88-vdW and 0.16 (18%) in RPBE. On average rev-vdW-DF2 put the 7 from the gas 0.56 eV (77%) too low, the 5 splittings on the surface 0.29 eV (31%) too low and the 3 recombinations 0.28 eV (22%) too high. In rev-vdW-DF2, 29 differences between them of over 0.2 eV (0.87 on average) were 58% off, and 86% had the right sign. So rev-vdW-DF2 missed our pass mark (0.2 eV and 25%, with differences under 50% off and 85% right in sign). RPBE met it. Trends between faces are barely tested. No measured case had a halogen, a precursor or a large ligand, or was on Mo or a silicide.", "In all 26 whole reactions that were checked against tabulated enthalpies (of metal halides, carbonyls and RuO₄), all four methods put the way from the gaseous precursor to the film too far uphill, by a mean 1.6 to 1.9 eV a molecule (47% to 57% of the mean size). Their spread doesn't show this error, and how it's shared among the steps is unknown.", "A random 162 steps were searched again on PET-MAD alone, about three times as hard and from another seed. In rev-vdW-DF2 its top was over 0.1 eV lower (about 14% of a typical barrier) in 24, and that much higher in 11. Only 10 of the lower ones were converged saddles that lead to the products, and those were at most 0.5 eV lower.", "As a test of the program alone, VASP made r²SCAN+rVV10 single points on the same structures for 1099 steps of smaller fragments without spin. Its barriers differed from our DFT code's by a mean 0.004 eV (0.6% of their mean size), and by at most 0.03."], "outcome": "The top is a saddle that was converged on DFT's forces, with a negative curvature along its mode. DFT relaxations from its two sides gave the structures before and after it. Those could stop at 0.05 eV/Å, so either may be a shelf and no true minimum.", "top_above_the_reactants_eV": {"r²SCAN+rVV10": 0.79, "optB88-vdW": 0.84, "RPBE": 0.73}, "top_above_the_free_molecule_eV": {"r²SCAN+rVV10": -1.9, "optB88-vdW": -1.77, "RPBE": 0.36, "signs": "differ, but only by RPBE's"}, "reaction_energy_eV": {"rev-vdW-DF2": -0.05, "r²SCAN+rVV10": -0.25, "optB88-vdW": 0.19, "RPBE": 0.0, "range": "0.44 eV, 359% of their mean size (0.44 eV without RPBE)", "signs": "differ"}, "rates": {"about": "By transition-state theory, at kT/h over the highest in free energy of the top and the two sides, with no tunnelling, diffusion or count of equivalent paths. Where two fragments meet, a constant is per site, and is to be multiplied by both coverages. The adsorbate's atoms vibrate harmonically on a rigid slab, with imaginary modes and those under 50 cm⁻¹ raised to that, which understates the entropy of what is loosely bound.", "°C": [200, 300, 400], "forward": {"rev-vdW-DF2_zero_point_change_to_the_top_eV": -0.08, "rev-vdW-DF2_prefactor_over_the_top_at_300_°C_per_s": "1.7e+13", "log10_rate_constant_per_s": {"rev-vdW-DF2": [5.9, 7.2, 8.2], "r²SCAN+rVV10": [5.6, 7.0, 8.0], "optB88-vdW": [5.1, 6.6, 7.6], "RPBE": [6.2, 7.5, 8.4], "range": [1.1, 0.9, 0.8], "range_without_RPBE": [0.8, 0.6, 0.6]}}, "backward": {"rev-vdW-DF2_zero_point_change_to_the_top_eV": 0.01, "rev-vdW-DF2_prefactor_over_the_top_at_300_°C_per_s": "9.3e+12", "log10_rate_constant_per_s": {"rev-vdW-DF2": [4.2, 5.7, 6.8], "r²SCAN+rVV10": [1.7, 3.7, 5.1], "optB88-vdW": [6.0, 7.2, 8.1], "RPBE": [5.0, 6.4, 7.4], "range": [4.3, 3.5, 3.0], "range_without_RPBE": [4.3, 3.5, 3.0]}}, "from_the_gas": {"about": "Of an ideal gas that is trapped at every collision, and then either leaves or takes this step, on 15 sites a nm².", "collisions_per_site_and_s_at_10_Pa": [6000.0, 5500.0, 5000.0], "log10_chance_per_collision": {"rev-vdW-DF2": [0.0, 0.0, 0.0], "r²SCAN+rVV10": [0.0, 0.0, 0.0], "optB88-vdW": [0.0, 0.0, 0.0], "RPBE": [-11.7, -10.9, -10.3], "range": [11.7, 10.9, 10.3], "range_without_RPBE": [0.0, 0.0, 0.0]}}}, "in_rev-vdW-DF2": {"apart": {"Al(N(CH3)2)2(Cp)*": "Al to 2 Al and 1 Ni; N to 1 Al (×2)", "Al(N(CH3)2)2*": "Al to 2 Al and 2 Ni; N to 1 Al (×2)", "(Cp)*": "C to 1 Ni (×2); C to 1 Al; C to 1 Al and 1 Ni (×2)"}, "along_the_path": {"before": {"eV_against_the_top_on_the_structures_mesh": -0.67, "parting_Al1–C26_Å": 2.1, "bonded": "Al to 2 Al and 1 Ni; N to 1 Al (×2)"}, "top": {"eV_against_the_top_on_the_structures_mesh": 0.0, "parting_Al1–C26_Å": 2.81, "bonded": "Al to 2 Al and 1 Ni; N to 1 Al (×2)"}, "after": {"eV_against_the_top_on_the_structures_mesh": -0.44, "parting_Al1–C26_Å": 4.11, "bonded": "Al to 2 Al and 2 Ni; N to 1 Al (×2); C to 1 Al (×2); C to 1 Ni"}}, "at_the_top": {"bonds_to_the_slab_Å": {"Al1–Ni(s)": [2.25], "Al1–Al(s)": [2.72, 2.81], "N6–Al(s)": [2.18], "N15–Al(s)": [2.2]}, "own_bonds_Å": {"Al1–N6": 1.92, "C2–N6": 1.48, "N6–C7": 1.48, "Al1–N15": 1.93, "C11–N15": 1.48, "N15–C16": 1.48, "C20–C22": 1.43, "C22–C24": 1.44, "C24–C26": 1.43, "C20–C28": 1.4, "C26–C28": 1.42}, "bader_charge_e": -0.24, "bader_charges_e": {"Al1": 2.07, "C2": 0.28, "N6": -1.49, "C7": 0.3, "C11": 0.29, "N15": -1.47, "C16": 0.29, "C20": -0.12, "C22": -0.23, "C24": -0.12, "C26": -0.17, "C28": -0.05}, "work_function_eV": {"clean": 4.87, "with_it": 3.87}, "d_band_centre_of_the_bonded_atoms_when_clean_eV": -1.54, "largest_move_of_a_slab_atom_Å": 0.34, "wavenumbers_cm-1": "119i 60 71 72 83 109 121 129 144 151 154 165 185 199 212 226 252 253 261 292 323 352 373 387 411 517 554 563 589 656 709 737 771 811 830 856 886 896 979 995 1016 1021 1031 1054 1073 1075 1090 1093 1097 1131 1133 1204 1210 1229 1309 1315 1380 1383 1399 1405 1407 1411 1414 1421 1431 1434 1436 1448 1450 1458 2890 2891 2892 2899 2947 2951 2955 2956 2988 2993 3005 3006 3008 3016 3098 3119 3148", "structure_Å": "Al1 0.00 0.00 1.88; C2 -0.91 -2.51 3.01; H3 -1.85 -2.22 2.52; H4 -0.81 -3.60 2.92; H5 -0.98 -2.26 4.09; N6 0.25 -1.83 2.38; C7 1.47 -2.32 3.05; H8 2.36 -1.93 2.55; H9 1.49 -2.01 4.12; H10 1.51 -3.42 3.00; C11 -2.61 0.50 3.21; H12 -2.34 0.28 4.26; H13 -3.46 1.21 3.21; H14 -2.94 -0.42 2.73; N15 -1.47 1.09 2.48; C16 -1.13 2.38 3.12; H17 -1.97 3.08 3.04; H18 -0.27 2.85 2.61; H19 -0.87 2.24 4.18; C20 4.55 1.07 2.72; H21 5.59 0.77 2.79; C22 4.06 2.30 2.16; H23 4.68 3.20 2.01; C24 2.64 2.35 2.35; H25 2.07 3.27 2.38; C26 2.28 1.16 3.06; H27 1.35 1.04 3.64; C28 3.45 0.39 3.26; H29 3.51 -0.56 3.79; Al(s) -1.94 1.32 0.34; Al(s) 0.40 -2.13 0.23; Ni(s) 0.40 0.43 -0.29"}}, "notes": ["Whatever has over nine atoms other than H is in a wider cell than the rest. Each energy is taken against its own cell's clean slab.", "No barrier was sought between the gas and its adsorbed state."], "run_times": ["a search for a fragment's poses with the learned potential PET-MAD (141 atoms): 1,509 s on 16 vCPUs (Intel Xeon).", "a search for a step's saddles with the learned potential PET-MAD (141 atoms): 4,048 s on 16 vCPUs (AMD EPYC).", "rev-vdW-DF2 search for a saddle and its ends in our DFT code, with the learned potential PET-MAD choosing the steps, 2 runs (141 atoms): 1,314 to 1,716 s each on 16 vCPUs (AMD EPYC).", "rev-vdW-DF2 relaxation of a slab in our DFT code (112 atoms): 39 s on 16 vCPUs (AMD EPYC).", "rev-vdW-DF2 single point on a slab in our DFT code, with a search for lower electronic states, 3 runs (112 to 141 atoms): 30 to 582 s each on 16 vCPUs (AMD EPYC).", "r²SCAN+rVV10 single point on a slab in our DFT code, with a search for lower electronic states, 2 runs (112 to 141 atoms): 181 to 383 s each on 16 vCPUs (AMD EPYC).", "optB88-vdW single point on a slab in our DFT code, with a search for lower electronic states, 2 runs (112 to 141 atoms): 49 to 131 s each on 16 vCPUs (AMD EPYC).", "RPBE single point on a slab in our DFT code, with a search for lower electronic states, 2 runs (112 to 141 atoms): 39 to 89 s each on 16 vCPUs (AMD EPYC).", "searches for saddles and their ends with a learned potential, and not DFT (141 atoms): 31 s on one shared H100.", "rev-vdW-DF2 force constants of an adsorbate by finite differences in our DFT code, 5 runs (141 atoms): 1,089 to 1,603 s each on 16 vCPUs (AMD EPYC)."]}